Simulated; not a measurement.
{"formula": "Cs", "space_group": "Im-3m", "property": "the elastic constants, and the bulk, shear and Young's moduli", "method": {"name": "small strains, starting from the crystal as relaxed in LAK", "program": "VASP 6.6.1", "run_in": "LAK", "as_run": ["VASP strained the relaxed crystal, in LAK."], "in_general": "The cell is strained slightly along each independent direction, its atoms are relaxed, and the elastic constants are read from the stresses, in the ground state's own method and magnetic order. The moduli are Hill's means for a dense polycrystal at 0 K. They say how a perfect crystal gives at first, and nothing of when it yields or breaks. Our DFT code, VASP or ABINIT gives the forces and stresses, and our own scripts fit the constants to them. Outside our DFT code they also relax the atoms, and they correct VASP's stress for its cutoff."}, "notes": ["VASP strained the relaxed crystal, in LAK."], "caution": "Some of these results are doubtful; see the notes after them.", "structure": {"cell": {"a": 6.157}, "sites": [["Cs", "2a", 0, 0, 0]], "relaxed_in": "LAK", "starting_structure": "a measured one from the Crystallography Open Database"}, "values": {"bulk_modulus_in_GPa": null, "shear_modulus_in_GPa": null, "Young's_modulus_in_GPa": null}, "notes_on_the_results": {"notes": ["Stiffness: no reliable result. A strained cell lies 2.4 meV per atom lower than it would if its stress were linear in the strain, so the stresses give no reliable elastic constants. That can happen where a strain lets an open shell's orbitals or spins settle into another state, or where the crystal is near an instability.", "A linear fit to the stresses all the same gives, in GPa, C₁₁ = 2.7, C₁₂ = 2.0, C₄₄ = 1.2 (atoms relaxed under strains of about 2%). Hill's mean of those gives a bulk modulus of 2.2 GPa and a shear modulus of 0.7 GPa. These numbers may be far off, and don't count as results."]}, "run_times": {"this_calculation": ["The learned potential PET-OMat, finite-difference Hessian to precondition DFT's relaxation, 6 runs (1 atom): 1 s each on 4 vCPUs (AMD EPYC), summing to 6 s.", "VASP, LAK relaxation in a fixed cell for the elastic constants, 6 runs (1 atom, 16×16×16 k-mesh, spin-polarised, 1 step): 1.8 to 21 min each on 16 vCPUs, summing to 58 min.", "Together these used 16 vCPU-hours."]}}